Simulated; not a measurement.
{"formula": "Cu3AuSn", "space_group": "P2_13", "property": "optical response and colour of a metal", "method": {"name": "r²SCAN", "program": "dft", "known_error": "In our tests on 21 metals, its reflectance near 633 nm missed the measured one by 4 percentage points in the median, but by 19 to 28 in copper, TiN and AuAl₂, and in an earlier test by 38 in VN."}, "notes": ["The spectrum is that of independent particles, without local fields or spin–orbit coupling. The free electrons' damping isn't calculated, but taken as 0.1 eV. The transitions between bands are smeared by 0.1 eV, and their lifetimes, which would smooth peaks and dips, are left out.", "A reflectance is a flat surface's at normal incidence, and the colour is that of its mirror reflection in daylight. They and ε are means over polarisations. The film is free-standing and has that mean ε, and the sunlight is AM1.5G. The sphere is far smaller than the wavelength, and a value for a range is a mean over photon energy.", "r²SCAN puts the filled d bands of Cu and Au too high, so any transitions from them begin too low, in a true metal by some tenths of an eV.", "The lowest plasmon is taken as the first energy at which ε₁ rises through zero with an ε₂ under 2, or under 5 if that zero is sharp. The strongest peak of energy loss can lie far higher. Over 8 eV ε₁ often grazes zero, so the plasmon can be many eV wide, and another zero could have counted. Its energy hasn't been tested against measurement."], "values": {"unscreened_plasma_energy_of_free_electrons_eV": 5.2, "lowest_plasmon_eV": 11.53, "interband_onset_eV": null, "reflectance_percent": {"450 nm": 61, "550 nm": 76, "633 nm": 81, "650 nm": 81}, "permittivity_at_633_nm": {"ε1": -19, "ε2": 11}, "interband_ε2": {"0.5 eV": 180, "0.75 eV": 103, "1 eV": 59, "1.25 eV": 34, "1.5 eV": 18, "2 eV": 11, "3 eV": 8.5, "5 eV": 4.4}, "plasmonic_quality_−ε1/ε2_at_633_nm": 1.7, "colour_CIELAB": {"L*": 90, "a*": 0, "b*": 12, "C*": 12}, "sunlight_absorbed_by_an_opaque_piece_percent": 21, "daylight_through_a_10_nm_film_percent": 33, "absorption_of_a_small_sphere_in_water_um2_per_um3": {"400 to 700 nm": 21, "700 to 1350 nm": 1.8}, "mean_interband_ε2_from_800_to_2500_nm": 71}, "structure": {"cell": {"a": 6.791}, "sites": [["Cu", "12b", 0.1085, 0.119, 0.8536], ["Au", "4a", 0.5148, 0.5148, 0.5148], ["Sn", "4a", 0.2535, 0.2535, 0.2535]], "relaxed_in": "r²SCAN", "starting_structure": "a calculated one from the Materials Project"}, "ground_state": {"method": "r²SCAN", "program": "dft", "energy_above_hull_meV_per_atom": 176, "magnetic_order": "none"}, "notes_on_the_results": {"notes": ["With the transitions between bands, the lowest plasmon lies at 11.53 eV, where the mean ε₁ rises through zero and ε₂, with the free electrons' part, is 1.7.", "Up to 8 eV, the mean ε₂ of the transitions between bands has a local peak of 5.3 at 6.2 eV. It is already over 1 at 0.3 eV, the lowest energy that is looked at, so no onset is given. A clear window, in which it stays under 1 just above the plasmon, is looked for only where the plasmon lies under 5 eV.", "The absorption of a small sphere of it in water has no strong, clear peak between 0.5 and 5 eV, but rises to 110 μm² per μm³ by 5 eV. The sphere's plasmon needs ε₁ near −3.5 and a small ε₂."]}, "run_times": {"this_property": ["r²SCAN single point with independent-particle optics (20 atoms, 250 k-points, 279 bands, k·p interpolation between the k-points): 4.1 min on 4 vCPUs (AMD EPYC)."]}}